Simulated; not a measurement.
{"formula": "BiMn2OsO8", "space_group": "Cmmm", "property": "band gap", "method": {"name": "HSE06, without phonons or spin–orbit coupling", "program": "dft", "known_error": "In our tests HSE06 left no gap in two magnets that are measured to have one of about 1 eV or more."}, "notes": ["The calculation keeps the crystal's symmetry, so it could miss a gap that needs orbitals or charges to order, or atoms to pair.", "Spin–orbit coupling, which is left out, can open a gap in a partly filled 4d or 5d shell.", "An atomic sphere holds only a third to three quarters of a 4d or 5d ion's spin.", "The remaining notes are on the crystal's structure and ground state.", "The magnetic orders were compared without spin–orbit coupling, which is strong on Os, and can change which is lowest.", "r²SCAN+U can choose the wrong magnetic order, or give one to a crystal that really has none."], "caution": "The crystal's structure or ground state is in some doubt; see the notes after the results.", "values": {"band_gap_eV": 0.0, "sizes_of_the_largest_moments_within_atomic_spheres_μB": {"Mn": 3.45, "Os": 0.4}}, "structure": {"cell": {"a": 6.537, "b": 6.464, "c": 6.504}, "sites": [["Bi", "2a", 0, 0, 0], ["Mn", "4l", 0, 0.5, 0.2551], ["Os", "2d", 0, 0, 0.5], ["O", "4g", 0.3199, 0, 0], ["O", "4h", 0.2842, 0, 0.5], ["O", "8n", 0, 0.1999, 0.2756]], "relaxed_in": "r²SCAN+U (U = 1.7 eV on Mn)", "starting_structure": "a calculated one from the Alexandria database"}, "ground_state": {"method": "r²SCAN+U", "program": "dft", "energy_above_hull_meV_per_atom": 94, "band_gap_eV": 0.0, "band_gap_with_spin_orbit_eV": 0.0, "magnetic_order": "antiferromagnetic", "kind_of_order_is_decided_in_this_method": false}, "notes_on_the_results": {"notes": ["The remaining notes are on the crystal's structure and ground state.", "The crystal comes out as a metal with its U, which suits insulators: a U favours moments, and an order of charges or orbitals that would open a gap can be missed."]}, "run_times": {"this_property": ["HSE06 single point with band energies, 2 runs (24 atoms, 54 k-points, bands at 13 k-points, spin-polarised): 1.8 to 1.9 min each on 16 vCPUs (Intel Xeon).", "PBEsol+U single point, 5 runs (24 atoms, 3×3×3 k-mesh, spin-polarised): 6 to 39 s each on 4 vCPUs (Intel Xeon), summing to 71 s.", "PBEsol+U search for the lowest filling of the orbitals (24 atoms, 3×3×3 k-mesh, spin-polarised, light settings): 93 s on 4 vCPUs (Intel Xeon).", "Together these used 70 vCPU-minutes."]}}